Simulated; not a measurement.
{"formula": "CaSc2Pd4Ge4", "space_group": "Immm", "property": "electric field gradients and quadrupole couplings", "method": {"name": "r²SCAN", "program": "our DFT code", "known_error": "In our tests on 74 crystals, 83 quadrupole couplings of various elements lay typically 10% from the measured ones, and within 25% four times in five, though small ones can be far off."}, "notes": ["The gradients are for atoms at rest. Vzz is the tensor's principal value of largest size. A coupling is the size of eQVzz/h, for the isotope's tabulated quadrupole moment Q (Stone, IAEA, INDC(NDS)-0833, 2021). A site's number counts its element's sites in the structure's order.", "The gradient at Pd is what is left of large parts that cancel. In our repeats of gradients over 0.3 × 10²¹ V/m² that passed our other checks, our DFT code's and VASP's sizes differed by over a quarter at 3 of 36 sites of Pd and 12 of 55 of Pt."], "caution": "Some of these results are doubtful; see the notes after them.", "structure": {"cell": {"a": 4.02, "b": 7.146, "c": 13.491}, "sites": [["Ca", "2a", 0, 0, 0], ["Sc", "4j", 0.5, 0, 0.3771], ["Pd", "8l", 0, 0.2986, 0.3251], ["Ge", "4h", 0, 0.1756, 0.5], ["Ge", "4i", 0, 0, 0.225]], "relaxed_in": "r²SCAN", "starting_structure": "a calculated one, made by putting other elements into a structure from the Materials Project or the Crystallography Open Database and relaxing it with the learned potential PET-OMat"}, "values": {"sites": {"Ca": {"Vzz_1e21_V_per_m2": -0.68, "asymmetry": 0.55, "isotope": "43Ca", "quadrupole_coupling_size_MHz": 0.673, "highest_NQR_line_MHz": 0.14}, "Sc": {"Vzz_1e21_V_per_m2": -0.93, "asymmetry": 0.98, "isotope": "45Sc", "quadrupole_coupling_size_MHz": 4.96, "highest_NQR_line_MHz": 0.953}, "Pd": {"Vzz_1e21_V_per_m2": -3.58, "asymmetry": 0.06, "isotope": "105Pd", "quadrupole_coupling_size_MHz": 57.1, "highest_NQR_line_MHz": 17.1}, "Ge1": {"Vzz_1e21_V_per_m2": 7.85, "asymmetry": 0.07, "isotope": "73Ge", "quadrupole_coupling_size_MHz": 37.2, "highest_NQR_line_MHz": 6.2}, "Ge2": {"Vzz_1e21_V_per_m2": 7.34, "asymmetry": 0.49, "isotope": "73Ge", "quadrupole_coupling_size_MHz": 34.8, "highest_NQR_line_MHz": 5.68}}}, "ground_state": {"method": "r²SCAN", "program": "our DFT code", "energy_above_hull_meV_per_atom": 0, "magnetic_order": "none"}, "notes_on_the_results": {"notes": ["At Ca, Pd, Ge1 and Ge2, a coarser mesh of k-points may change the gradient by up to a quarter, or by 0.04 × 10²¹ V/m² where it is small.", "Where the asymmetry is near 1, Vzz's sign and axis say little."]}, "run_times": {"this_property": ["Our DFT code, r²SCAN single point with electric field gradients (11 atoms, 1,024 k-points): 15 s on 16 vCPUs (AMD EPYC).", "Our DFT code, r²SCAN single point with electric field gradients (11 atoms, 480 k-points): 33 s on 4 vCPUs (AMD EPYC).", "Together these used 6.2 vCPU-minutes."]}}